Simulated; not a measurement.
{"material": "amorphous SiO₂/largely crystalline HfO₂ with an oxide layer of 50% W and 50% Zr, at 10.9×10¹⁴ cations/cm²", "family": "thinner and thicker dipole layers between amorphous silica and largely crystalline hafnia", "design": {"dopant": "Zr", "codopant": "W", "share": 50, "cations": 12}, "added_cations_1e14_per_cm2": {"W": 5.44, "Zr": 5.44}, "method": "Learned potentials made this structure. NEP89 quenched the two films, and PET-MAD relaxed them, and then, with every mass set to 25 u, melted the middle of the stack at 5000 K, held it at 3200 K for 4.5 ps, cooled it to 1400 K in 9 ps and then to 100 K, and relaxed it. r²SCAN at 500 eV (PAW, Γ point, dipole correction) then relaxed it for up to 12 steps, towards 0.12 eV/Å. Atoms tagged 0 stayed where the potentials put them, and those tagged 2 moved as one body. The undoped stacks' and crystalline oxides' values were calculated beforehand in the DFT code, with the same PAW files. A threshold shift is the vacuum step of a blank, which is the same stack with a layer of HfO₂, less this stack's. The blank's layer has as many cations as this one. What HSE06 adds to the blank is taken from a blank with eight. No cell was tested for whether bonds still join the silica to the hafnia.", "check_against_measurements": "At this dose the method failed its check. With La, Al and Y, mean shifts from the blank were 0.37 V off, where predicting no shift gives 0.29, though the three came out in the measured order. From the stack with no layer, which wasn't the check's zero, they were 0.20 V off. The measured values were interpolated or scaled from other doses, and the other elements and quantities are unchecked at this one. No measured shift was compared for W. No measured shift was compared for Zr.", "limits": "There is no silicon channel, gate metal or fixed charge, and the layer was put at the interface by hand. The potentials have no explicit long-range electrostatics. PET-MAD's energies favour large dipoles more than r²SCAN's do, so it probably exaggerates differences between layers. The slab's free faces can set its gap. The melt's height is fixed by an assumed volume for each oxide, which the added thickness mostly repeats.", "note": "This is one small glass. Its step scatters from glass to glass by 0.6 to 1.2 V, depending on the layer, so only the mean of many is a prediction. A state's shares are as the DFT code divides it among the atoms, and another division would give other shares.", "zero_of_the_shifts": "The blank only adds HfO₂ to HfO₂, which should shift nothing, yet its vacuum step lies 0.41 ± 0.05 V from that of the stack with no layer, for an unknown cause. So the zero of these shifts is unsure by about that much, and those from the blank were mostly more negative than the measured ones. This layer's mean shift is negative from the blank and positive from the stack with no layer, so the calculation doesn't show which way it moves a threshold.", "threshold_shift_of_all_cells_V": {"mean": -0.16, "standard_error": 0.068, "cells": 128, "mean_from_the_stack_with_no_layer": 0.25}, "r2SCAN": {"vacuum_step_hafnia_less_silica_eV": -1.911, "slab_gap_eV": 3.028, "highest_filled_state_shares": {"Si": 0.03, "O": 0.96, "Hf": 0.0, "W": 0.0, "Zr": 0.0}, "lowest_empty_state_shares": {"Si": 0.0, "O": 0.42, "Hf": 0.01, "W": 0.55, "Zr": 0.02}, "threshold_shift_V": 0.089, "largest_force_left_eV_per_angstrom": 0.101, "dopants": {"W": {"effective_coordination_number": 4.57, "oxygen_bond_angstrom": 1.842, "share_of_its_oxygens_on_Si": 0.11, "share_of_its_oxygens_on_Hf": 0.33}, "Zr": {"effective_coordination_number": 4.82, "oxygen_bond_angstrom": 2.046, "share_of_its_oxygens_on_Si": 0.21, "share_of_its_oxygens_on_Hf": 0.41}}, "Si_O_Si_bridges": 43, "oxygens_on_one_Si": 10, "O_O_bonds": 0}, "structure_from_the_learned_potentials": {"cell_angstrom": [10.5, 10.5, 32.0], "elements": "Si Si Si O O O O O Si O O O O O O O O O Si O Si O O O Si O O O O O Si O Si O O Si Si O Si Si Si O O O Si O O O Si O O Si O Si Si O O O O O O O O Si O O O Si Si O Si Si Hf O O Hf Hf O Hf O O O O O O Hf O Hf O Hf Hf O O Hf Hf O O O O Hf O O Hf O O O O Hf Hf Hf O Hf O O O O O Hf O O O O O Hf O Hf Hf O Hf O O O Hf O Hf O O O O O Hf O O O O O O W O O O O O Zr O W O O W O O O O O O W O O O O O O Zr O O W O Zr W Zr O Zr O O Zr O", "tags": "101000110010010110110100101010110101100011110110011011010001100101011000122122212221121222221212122211121121112211112121112121221111222221211121111111111111111111111111111111111111111111", "positions_angstrom": [[4.933, 8.16, 11.655], [5.356, 6.507, 6.106], [5.471, 1.771, 9.447], [4.18, 5.397, 5.945], [1.628, 4.806, 5.874], [1.114, 8.47, 8.04], [4.628, 2.851, 10.293], [5.919, 6.509, 15.38], [8.049, 5.33, 6.318], [6.78, 2.412, 8.771], [4.197, 4.443, 12.318], [6.089, 2.103, 6.254], [2.906, 4.525, 8.169], [4.052, 0.869, 12.019], [0.042, 10.028, 6.242], [6.661, 4.166, 11.258], [5.723, 9.398, 12.333], [6.75, 5.894, 5.513], [3.234, 5.524, 9.387], [6.219, 1.28, 13.329], [1.043, 8.726, 6.448], [5.383, 8.066, 10.088], [2.514, 9.02, 5.889], [9.442, 9.755, 8.574], [0.569, 1.668, 9.758], [4.476, 9.098, 7.792], [3.311, 8.35, 11.697], [7.927, 3.803, 6.826], [1.794, 10.463, 12.484], [8.487, 1.21, 7.023], [10.04, 2.409, 11.786], [2.052, 1.116, 10.168], [0.017, 8.71, 9.198], [1.703, 5.078, 13.208], [3.513, 2.834, 6.232], [2.538, 1.211, 11.731], [8.172, 4.713, 11.304], [0.571, 7.324, 5.788], [4.574, 1.642, 6.606], [4.758, 7.742, 8.626], [2.586, 1.043, 17.628], [9.875, 1.071, 10.784], [6.092, 0.733, 10.534], [8.904, 3.506, 12.074], [0.358, 5.767, 6.227], [0.422, 3.123, 10.514], [0.886, 8.955, 10.563], [5.62, 6.753, 7.689], [9.351, 6.058, 8.752], [2.309, 5.119, 10.657], [8.821, 4.992, 9.853], [4.083, 9.208, 6.212], [4.771, 5.362, 9.912], [2.571, 4.33, 12.093], [9.804, 0.37, 7.446], [9.655, 7.401, 9.554], [4.896, 7.964, 5.487], [0.142, 5.61, 7.847], [4.504, 1.344, 8.21], [6.198, 9.958, 15.459], [3.185, 2.292, 18.619], [0.369, 1.413, 8.15], [4.37, 0.25, 5.788], [5.109, 4.225, 10.998], [9.456, 5.36, 5.491], [1.165, 8.01, 13.139], [3.315, 7.041, 8.793], [1.765, 8.917, 11.946], [5.586, 0.474, 12.06], [8.207, 6.273, 7.638], [3.06, 4.377, 6.546], [7.349, 2.369, 7.235], [6.464, 7.484, 21.09], [9.872, 5.218, 26.457], [6.375, 8.025, 26.512], [8.091, 10.12, 22.408], [1.125, 9.176, 26.081], [9.874, 10.468, 26.458], [8.122, 3.926, 26.086], [2.915, 9.059, 22.579], [1.124, 7.706, 24.691], [1.122, 5.182, 24.499], [2.872, 5.219, 26.452], [8.066, 3.485, 20.929], [8.018, 0.917, 20.812], [2.874, 1.343, 24.982], [1.15, 1.339, 20.929], [8.125, 9.175, 26.086], [6.37, 2.776, 26.513], [6.372, 1.339, 24.988], [1.123, 3.926, 26.08], [8.121, 2.455, 24.699], [4.612, 1.013, 20.857], [2.874, 6.592, 24.982], [8.102, 4.903, 22.396], [4.632, 10.432, 24.5], [6.323, 8.992, 22.548], [2.874, 8.029, 26.508], [4.629, 5.183, 24.501], [4.624, 3.926, 26.083], [2.723, 3.768, 22.228], [2.82, 6.301, 22.829], [1.138, 10.282, 22.347], [8.124, 7.705, 24.696], [4.662, 3.584, 20.663], [4.612, 6.375, 20.982], [8.122, 5.179, 24.502], [2.886, 7.63, 21.12], [9.861, 7.68, 21.208], [0.387, 9.155, 17.663], [4.626, 7.707, 24.694], [9.871, 1.34, 24.985], [4.633, 7.804, 16.984], [6.281, 3.821, 22.643], [4.612, 8.875, 20.656], [6.417, 6.314, 22.811], [8.123, 10.43, 24.503], [3.021, 2.233, 20.884], [6.373, 5.216, 26.46], [9.807, 1.078, 22.76], [1.899, 1.584, 16.27], [0.534, 3.986, 20.326], [1.122, 10.432, 24.498], [9.761, 2.321, 21.057], [9.876, 8.028, 26.509], [4.637, 10.184, 22.394], [4.627, 9.176, 26.083], [1.121, 2.455, 24.691], [1.065, 4.929, 22.421], [9.152, 9.768, 18.553], [6.372, 1.054, 22.83], [9.916, 6.351, 22.818], [6.375, 6.59, 24.986], [4.624, 2.457, 24.693], [9.872, 6.591, 24.984], [6.374, 10.466, 26.461], [2.875, 10.469, 26.451], [6.51, 10.126, 18.973], [2.871, 2.778, 26.506], [1.184, 6.268, 20.853], [4.56, 4.933, 22.331], [2.919, 1.091, 22.783], [9.874, 2.778, 26.51], [9.892, 9.094, 22.681], [6.434, 2.289, 18.998], [1.618, 7.724, 16.737], [0.071, 1.955, 13.24], [6.771, 1.024, 15.135], [8.095, 6.065, 12.195], [9.737, 3.02, 15.943], [3.93, 0.096, 17.556], [10.296, 5.91, 15.403], [10.304, 7.191, 19.034], [8.904, 4.752, 16.13], [9.92, 3.771, 22.61], [6.315, 6.408, 17.195], [6.768, 4.612, 17.34], [1.846, 5.353, 18.101], [7.009, 6.513, 13.708], [8.156, 8.714, 20.891], [3.05, 7.668, 18.961], [7.9, 7.871, 14.153], [1.539, 0.036, 18.389], [1.105, 8.834, 20.863], [9.579, 4.748, 18.176], [0.399, 5.431, 19.108], [9.359, 1.935, 19.037], [8.486, 0.929, 14.678], [6.165, 7.336, 18.864], [8.18, 6.242, 20.894], [4.416, 5.307, 17.719], [7.725, 1.092, 16.997], [6.331, 2.384, 21.158], [7.691, 4.977, 14.515], [2.317, 2.73, 12.226], [8.058, 0.696, 18.675], [3.032, 6.087, 15.55], [5.177, 3.169, 17.828], [3.154, 6.706, 17.262], [1.35, 6.546, 14.46], [10.481, 10.066, 16.049], [4.823, 9.176, 18.617], [5.511, 6.924, 12.583], [8.006, 6.783, 16.954], [0.074, 1.419, 15.177], [5.655, 2.303, 16.11]]}, "structure_after_r2SCAN": {"cell_angstrom": [10.5, 10.5, 32.0], "elements": "Si Si Si O O O O O Si O O O O O O O O O Si O Si O O O Si O O O O O Si O Si O O Si Si O Si Si Si O O O Si O O O Si O O Si O Si Si O O O O O O O O Si O O O Si Si O Si Si Hf O O Hf Hf O Hf O O O O O O Hf O Hf O Hf Hf O O Hf Hf O O O O Hf O O Hf O O O O Hf Hf Hf O Hf O O O O O Hf O O O O O Hf O Hf Hf O Hf O O O Hf O Hf O O O O O Hf O O O O O O W O O O O O Zr O W O O W O O O O O O W O O O O O O Zr O O W O Zr W Zr O Zr O O Zr O", "tags": "101000110010010110110100101010110101100011110110011011010001100101011000122122212221121222221212122211121121112211112121112121221111222221211121111111111111111111111111111111111111111111", "positions_angstrom": [[4.887, 8.214, 11.62], [5.356, 6.507, 6.106], [5.47, 1.771, 9.429], [4.18, 5.397, 5.945], [1.628, 4.806, 5.874], [1.114, 8.47, 8.04], [4.673, 2.84, 10.33], [5.886, 6.705, 15.154], [8.049, 5.33, 6.318], [6.78, 2.412, 8.771], [4.182, 4.494, 12.318], [6.089, 2.103, 6.254], [2.906, 4.525, 8.169], [4.007, 0.831, 11.945], [0.042, 10.028, 6.242], [6.64, 4.255, 11.31], [5.682, 9.428, 12.336], [6.75, 5.894, 5.513], [3.235, 5.527, 9.374], [6.187, 1.416, 13.126], [1.043, 8.726, 6.448], [5.371, 8.103, 10.075], [2.514, 9.02, 5.889], [9.442, 9.755, 8.574], [0.562, 1.702, 9.729], [4.476, 9.098, 7.792], [3.27, 8.402, 11.687], [7.927, 3.803, 6.826], [1.756, 10.518, 12.488], [8.487, 1.21, 7.023], [10.004, 2.492, 11.684], [2.03, 1.154, 10.159], [0.017, 8.71, 9.198], [1.647, 5.118, 13.167], [3.513, 2.834, 6.232], [2.507, 1.254, 11.718], [8.156, 4.76, 11.243], [0.571, 7.324, 5.788], [4.574, 1.642, 6.606], [4.758, 7.742, 8.626], [2.595, 1.318, 17.306], [9.826, 1.144, 10.718], [6.059, 0.66, 10.447], [8.884, 3.574, 12.038], [0.358, 5.767, 6.227], [0.42, 3.18, 10.445], [0.874, 9.041, 10.53], [5.62, 6.753, 7.689], [9.351, 6.058, 8.752], [2.306, 5.156, 10.647], [8.799, 4.95, 9.787], [4.083, 9.208, 6.212], [4.77, 5.345, 9.888], [2.56, 4.38, 12.087], [9.804, 0.37, 7.446], [9.677, 7.387, 9.57], [4.896, 7.964, 5.487], [0.142, 5.61, 7.847], [4.504, 1.344, 8.21], [6.167, 10.148, 15.297], [3.109, 2.598, 18.283], [0.369, 1.413, 8.15], [4.37, 0.25, 5.788], [5.096, 4.243, 11.01], [9.456, 5.36, 5.491], [1.046, 8.074, 13.032], [3.315, 7.041, 8.793], [1.73, 8.991, 11.906], [5.543, 0.482, 11.969], [8.207, 6.273, 7.638], [3.06, 4.377, 6.546], [7.349, 2.369, 7.235], [6.354, 7.803, 20.705], [9.762, 5.536, 26.045], [6.266, 8.343, 26.1], [7.981, 10.42, 22.024], [1.016, 9.494, 25.669], [9.764, 10.786, 26.046], [8.013, 4.244, 25.674], [2.798, 9.378, 22.162], [1.014, 8.024, 24.279], [1.012, 5.5, 24.087], [2.763, 5.536, 26.04], [7.99, 3.78, 20.55], [7.936, 1.215, 20.444], [2.764, 1.66, 24.57], [1.058, 1.62, 20.544], [8.016, 9.493, 25.674], [6.261, 3.094, 26.101], [6.263, 1.657, 24.576], [1.014, 4.244, 25.669], [8.012, 2.773, 24.287], [4.504, 1.337, 20.454], [2.765, 6.91, 24.571], [8.006, 5.211, 21.99], [4.522, 10.75, 24.088], [6.199, 9.312, 22.154], [2.765, 8.346, 26.096], [4.519, 5.5, 24.089], [4.514, 4.244, 25.671], [2.656, 4.088, 21.864], [2.706, 6.629, 22.417], [1.035, 10.58, 21.936], [8.015, 8.023, 24.285], [4.579, 3.896, 20.255], [4.498, 6.689, 20.579], [8.013, 5.497, 24.09], [2.786, 7.948, 20.71], [9.746, 7.987, 20.8], [0.487, 9.304, 17.476], [4.517, 8.024, 24.282], [9.762, 1.658, 24.573], [4.576, 8.078, 16.639], [6.187, 4.137, 22.236], [4.491, 9.201, 20.256], [6.309, 6.624, 22.404], [8.013, 10.748, 24.091], [2.913, 2.563, 20.495], [6.263, 5.534, 26.048], [9.703, 1.389, 22.37], [1.857, 1.825, 15.973], [0.577, 4.239, 19.991], [1.012, 10.749, 24.087], [9.695, 2.638, 20.691], [9.767, 8.346, 26.097], [4.521, 10.511, 21.985], [4.518, 9.494, 25.671], [1.012, 2.773, 24.28], [0.987, 5.235, 22.03], [9.224, 10.015, 18.306], [6.268, 1.369, 22.425], [9.819, 6.669, 22.406], [6.265, 6.908, 24.574], [4.515, 2.775, 24.281], [9.763, 6.909, 24.572], [6.264, 10.784, 26.05], [2.765, 10.787, 26.039], [6.494, 10.361, 18.616], [2.762, 3.096, 26.095], [1.08, 6.559, 20.45], [4.469, 5.245, 21.923], [2.819, 1.408, 22.382], [9.764, 3.096, 26.098], [9.798, 9.401, 22.267], [6.397, 2.524, 18.639], [1.568, 7.87, 16.333], [0.109, 2.055, 13.098], [6.782, 1.184, 14.902], [8.154, 6.179, 12.033], [9.635, 3.101, 15.762], [4.012, 0.497, 17.168], [10.17, 5.969, 15.263], [10.269, 7.444, 18.619], [8.792, 4.801, 15.96], [9.829, 4.094, 22.225], [6.296, 6.662, 16.933], [6.725, 4.857, 17.112], [1.764, 5.555, 17.689], [7.039, 6.613, 13.506], [8.044, 9.018, 20.524], [2.906, 7.984, 18.562], [7.922, 7.968, 13.979], [1.67, 0.231, 18.103], [0.989, 9.136, 20.428], [9.475, 4.948, 17.979], [0.365, 5.682, 18.751], [9.334, 2.198, 18.696], [8.474, 1.001, 14.393], [6.077, 7.658, 18.553], [8.076, 6.55, 20.492], [4.364, 5.565, 17.469], [7.769, 1.288, 16.697], [6.24, 2.69, 20.758], [7.593, 5.052, 14.332], [2.352, 2.776, 12.204], [8.078, 0.9, 18.381], [3.057, 6.245, 15.252], [5.138, 3.401, 17.494], [3.155, 6.924, 16.924], [1.23, 6.644, 14.354], [10.509, 10.179, 15.87], [4.775, 9.499, 18.226], [5.484, 6.942, 12.465], [7.975, 7.025, 16.731], [0.031, 1.519, 14.995], [5.721, 2.552, 15.804]]}, "run_times": ["melt and quench of 2 cells with the learned potential PET-MAD, 64 runs (186 atoms): 4,592 to 6,851 s each on 4 vCPUs (AMD EPYC).", "r²SCAN relaxation, 128 runs (186 atoms): 148 to 1,033 s each on 16 vCPUs (AMD EPYC, Intel Xeon).", "HSE06 single point, 4 runs (186 atoms): 611 to 1,264 s each on 16 vCPUs (AMD EPYC, Intel Xeon)."]}